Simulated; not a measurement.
{"formula": "Cu2HgIn2S5", "space_group": "Cm", "property": "point defect", "of": {"defect": "La on Hg's site"}, "method": {"name": "r²SCAN supercell at one k-point, searched from several starting structures in PBEsol, corrected for its size, and set against HSE06's band edges", "program": "VASP 6.6.1, with our DFT code for the band edges and the permittivity, and pydefect 0.10.1 for the correction", "known_error": "Twenty donors' levels were 0.15 eV from measured ones on average, but the seven deeper than 0.1 eV were 0.4 off and the worst 1.4; formation energies were 0.5 eV off for Schottky and Frenkel pairs, nearly all in halides, and a like calculation of neutral oxygen vacancies was 0.8 eV off; those tests had no host whose gap r²SCAN closes."}, "notes": ["Charges from +1 to −1 were calculated, in a supercell of 50 atoms whose images lie 9.7 Å apart. There, at one mean-value k-point, away from Γ, VASP relaxed eleven defect structures with PBEsol, and then, with r²SCAN, the best at each charge that the defect held. A relaxation stops, often at its first step in the second functional, once it is predicted to gain under 4 meV more in the first or 8 meV in the second, and that gain is counted. One that runs out of steps may have up to 50 meV left. The size correction (after Kumagai and Oba) uses a static permittivity of 13.9 to 15.8 by axis, from our DFT code's perturbation theory with r²SCAN. That functional gives this crystal next to no gap, so the permittivity is a rough one, from a coarse k-mesh that avoids the points of high symmetry.", "Where La has a partly filled d or f shell, its levels are less sure, since r²SCAN misplaces such a shell.", "The remaining notes are on the crystal's structure and ground state.", "r²SCAN puts Cu's and Ag's filled d levels too high, so such a compound's gap is typically 0.6 to 1.1 eV too narrow, and can close."], "caution": "Some of these results are doubtful; see the notes after them.", "values": {"host_band_gap_eV": 0.74, "stable_charges": [1, 0], "transition_levels": [{"charges": "+1/0", "above_valence_band_eV": 0.74, "below_conduction_band_eV": 0.01, "kind": "shallow donor"}], "formation_energy_with_fermi_level_at_valence_band_top_eV": {"+1": 1.1, "0": 1.83}, "formation_energy_with_fermi_level_in_mid_gap_eV": 1.47, "growth_for_these_energies": {"favours_the_defect": "most", "chemical_potentials_from_elements_at_0_K_eV": {"La": -5.63, "Hg": 0.0}, "in_equilibrium_with": ["the phases into which the crystal would decompose, in its place", "elemental Hg", "solid HgS from the Materials Project", "solid CuInS₂ from the Materials Project", "solid La₂CuInS₅ from the Materials Project"]}}, "structure": {"cell": {"a": 20.693, "b": 3.966, "c": 5.594, "beta": 105.4}, "sites": [["Cu", "2a", 0, 0, 0], ["Cu", "2a", 0.1904, 0, 0.1943], ["Hg", "2a", 0.4031, 0, 0.4162], ["In", "2a", 0.5949, 0, 0.6054], ["In", "2a", 0.7924, 0, 0.8068], ["S", "2a", 0.0946, 0, 0.3321], ["S", "2a", 0.2857, 0, 0.526], ["S", "2a", 0.4997, 0, 0.7936], ["S", "2a", 0.6939, 0, 0.9818], ["S", "2a", 0.9012, 0, 0.1216]], "relaxed_in": "r²SCAN", "starting_structure": "a calculated one, made by putting other elements into a structure from the Materials Project or the Crystallography Open Database and relaxing it with the learned potential PET-OMat"}, "ground_state": {"method": "r²SCAN", "program": "our DFT code", "energy_above_hull_meV_per_atom": 13, "magnetic_order": "none"}, "notes_on_the_results": {"notes": ["Aligned by the mean electrostatic potential, HSE06's valence-band top lies 0.61 eV below r²SCAN's, and its conduction-band bottom 0.13 eV above r²SCAN's, whose gap is 0.00 eV with the supercell's settings. Since its bands meet or nearly do, r²SCAN's edges needn't be the same states as HSE06's, so whatever rests on them is rough. Spin–orbit coupling is left out, and may narrow that gap by up to a few tenths of an eV. Unless it is said below, a deep level stays put while those edges move, so its depth changes by that edge's shift.", "The level (+1/0) is shallow: no deeper state of its electron was found by a search that began in PBEsol, and a hydrogen-like model with a calculated band mass of 0.094 free-electron masses binds it by under 0.01 eV.", "At a charge of +1, it has 4 S at 2.70 to 2.79 Å, where Hg had 4 S at 2.49 to 2.66 Å.", "These energies put the crystal 13 meV per atom above its competing phases of other formulas, which is within the functional's error, so it is taken as level with them, which narrows the chemical potentials' range or fixes them.", "With the Fermi level at the valence-band top, the formation energy is 4.00 eV at a charge of −1. By these runs that charge is never stable, and in a larger cell the defect may not keep it.", "With so narrow a gap in r²SCAN the bands are far from parabolic, so the band mass is rough, and so is a shallow level's depth. Only the nearest neighbours are listed, so longer bonds may be left out."]}, "run_times": {"this_property": ["Our DFT code, r²SCAN single point (10 atoms, 40 k-points): 10 s on 4 vCPUs (AMD EPYC).", "Our DFT code, HSE06 single point with band energies, 2 runs (10 atoms, 100 k-points): 4.4 min (bands at 1 k-point) and 7.2 min (bands at 5 k-points) on 16 vCPUs (AMD EPYC).", "Our DFT code, HSE06 single point (10 atoms, 100 k-points): 3.1 min on 16 vCPUs (AMD EPYC).", "Our DFT code, r²SCAN single point with band energies (10 atoms, 100 k-points, bands at 4 k-points): 22 s on 4 vCPUs (AMD EPYC).", "Our DFT code, r²SCAN DFPT permittivity and Born charges with their ground state (10 atoms, 48 k-points): 2.5 min on 16 vCPUs (AMD EPYC).", "Our DFT code, r²SCAN DFPT Γ-point phonons with their ground state (10 atoms, 48 k-points): 17 min on 16 vCPUs (AMD EPYC).", "pydefect, finite-size charge corrections, 12 runs: 2 to 4 s each on 4 vCPUs, summing to 33 s.", "Its runs, timed or not, include those on the perfect crystal, and any on an element, but not those behind its hull of competing phases."]}}